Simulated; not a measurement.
{"formula": "TeS2", "space_group": "C2", "property": "lattice thermal conductivity", "of": {"temperature_K": 300}, "method": {"name": "the phonons' Boltzmann equation with three-phonon, four-phonon and isotope scattering, and wave-like tunnelling between branches, on forces from r²SCAN+rVV10", "program": "The DFT code, phono3py 4.13 and FourPhonon 1.3, with our own scripts for the force constants", "known_error": "In our test of r²SCAN+rVV10 near 300 K on 14 crystals of layers or chains, and none of molecules, it was typically a factor of 1.4 from the measured value, and mostly too high."}, "notes": ["Te and S are ordered here on sites with like surroundings, over which a real sample may mix them at random. The conductivity is the ordered model's. Scattering by disorder is left out, so the disordered alloy's may be several times lower, above all where it mixes unlike masses.", "The conductivity is a mean over directions, for the perfect lattice as it is at 0 K, whether or not that survives to this temperature.", "The force constants were fitted to the forces in 252 randomly displaced supercells, with Born charges found by perturbation theory with r²SCAN.", "Across weak bonds the value is the least sure: in three layered crystals, other random supercells moved it by 11 to 24%, and the ratio of the best direction to the worst by up to 37%.", "The strongest bonds set the cubic forces' share, which says little of a loosely held atom.", "The carriers' medians are weighted by the heat that each mode carries, and that of the free path needn't be the product of the other two. These medians follow whichever modes still carry the heat, so more scattering can raise them.", "The carriers' speed along a direction is only its part that way, and the figures that name no direction are of the mean.", "Branches are counted from the lowest at each wavevector.", "The phonons' mesh has 5,130 wavevectors, and a listed mode's share of the heat is that of all its equivalent wavevectors together. The modes nearest Γ also stand for the longer waves that the mesh misses, so their shares, and those of the lowest frequencies, depend on the mesh.", "Tunnelling between branches is in the conductivity, and is left out of the shares of the heat and of the medians.", "The grains' walls are taken to scatter every phonon. The values by axis within one grain have the bulk crystal's tunnelling.", "Wavevectors q are in the reciprocal axes of the conventional cell.", "The values leave out spin–orbit coupling.", "The remaining notes are on the crystal's structure and ground state.", "The gap in r²SCAN+rVV10 is typically 20 to 30% too narrow, by our tests."], "values": {"conductivity_W_per_m_K": 2.4, "conductivity_by_axis_W_per_m_K": {"a": 0.89, "b": 2.0, "c": 4.2}, "isotopically_pure_conductivity_W_per_m_K": 2.4, "conductivity_in_100_nm_grains_W_per_m_K": 1.8, "conductivity_by_axis_within_one_100_nm_grain_W_per_m_K": {"a": 0.71, "b": 1.6, "c": 3.2}, "frequency_below_which_heat_is_carried_in_100_nm_grains_cm-1": {"50%": 46, "90%": 114}, "percent_of_heat_by_the_lowest_three_branches_in_100_nm_grains": 86, "lattice_thermal_diffusivity_mm2_per_s": 1.7, "isochoric_heat_capacity_MJ_per_m3_K": 1.42, "heat_carriers": {"median_free_path_nm": 14, "median_speed_km_per_s": 1.9, "median_lifetime_ps": 7.0, "percent_of_heat_capacity_that_carries_half_the_heat": 2.8}, "heat_carriers_along_the_best_direction": {"median_speed_km_per_s": 1.8, "median_lifetime_ps": 7.2, "percent_of_heat_capacity_that_carries_half_the_heat": 1.7}, "heat_carriers_along_the_worst_direction": {"median_speed_km_per_s": 0.97, "median_lifetime_ps": 7.4, "percent_of_heat_capacity_that_carries_half_the_heat": 1.4}, "frequency_below_which_heat_is_carried_cm-1": {"50%": 41, "90%": 100}, "percent_of_heat_by_frequency_cm-1": {"0 to 20": 16, "20 to 40": 31, "40 to 60": 29, "60 to 80": 10, "80 to 100": 4, "100 to 120": 2, "120 to 140": 0, "140 to 160": 2, "160 to 180": 3, "over 180": 3}, "percent_of_heat_by_branch": {"1": 27, "2": 27, "3": 35, "4": 4, "5": 4, "6": 1, "7 to 9": 2}, "modes_that_carry_the_most_heat": [{"branch": 3, "at": "q = (0, 0, 1/15)", "equivalent_wavevectors": 2, "frequency_cm-1": 21, "speed_km_per_s": 4.5, "lifetime_ps": 100, "percent_of_heat": 3.4}, {"branch": 1, "at": "q = (1/9, 1/19, 0)", "equivalent_wavevectors": 4, "frequency_cm-1": 8, "speed_km_per_s": 2.8, "lifetime_ps": 81, "percent_of_heat": 1.8}, {"branch": 3, "at": "q = (0, 1/19, 1/15)", "equivalent_wavevectors": 4, "frequency_cm-1": 26, "speed_km_per_s": 4.2, "lifetime_ps": 23, "percent_of_heat": 1.1}, {"branch": 3, "at": "q = (1/9, 1/19, 1/15)", "equivalent_wavevectors": 4, "frequency_cm-1": 27, "speed_km_per_s": 4.1, "lifetime_ps": 23, "percent_of_heat": 1.0}, {"branch": 3, "at": "q = (1/9, 0, −1/15)", "equivalent_wavevectors": 2, "frequency_cm-1": 22, "speed_km_per_s": 4.0, "lifetime_ps": 40, "percent_of_heat": 0.9}, {"branch": 2, "at": "q = (1/9, 1/19, 0)", "equivalent_wavevectors": 4, "frequency_cm-1": 12, "speed_km_per_s": 2.8, "lifetime_ps": 40, "percent_of_heat": 0.9}, {"branch": 3, "at": "q = (0, 1/19, 0)", "equivalent_wavevectors": 2, "frequency_cm-1": 13, "speed_km_per_s": 3.1, "lifetime_ps": 59, "percent_of_heat": 0.9}, {"branch": 3, "at": "q = (1/9, 1/19, 0)", "equivalent_wavevectors": 4, "frequency_cm-1": 18, "speed_km_per_s": 3.6, "lifetime_ps": 22, "percent_of_heat": 0.8}], "heat_capacity_weighted_anharmonic_linewidth_percent_of_frequency": 2.9, "cubic_forces_at_classical_thermal_displacements_percent_of_harmonic": 20, "four_phonon_percent_of_heat_carrying_phonons_scattering": 11, "tunnelling_percent_of_conductivity": 2}, "structure": {"cell": {"a": 7.885, "b": 4.171, "c": 4.919, "beta": 89.94}, "sites": [["Te", "2a", 0, 0, 0], ["S", "4c", 0.097, 0.6262, 0.6438]], "relaxed_in": "r²SCAN+rVV10", "starting_structure": "a guess, made by putting other elements into another crystal's structure, and relaxing or resizing it with learned potentials"}, "ground_state": {"method": "r²SCAN+rVV10", "program": "dft", "energy_above_hull_meV_per_atom": 52, "magnetic_order": "none"}, "notes_on_the_results": {"notes": ["The conductivity would be 14% higher without four-phonon scattering, and 4% lower in the relaxation-time approximation.", "Our own correction for the longest sound waves, which phono3py's mesh samples poorly, gives 7% of the conductivity.", "By the fitted force constants, the lowest optical mode at Γ is 128 cm⁻¹, moving the atoms mostly along a, with 71% of its kinetic energy on S and 29% on Te; and the lowest mode of the waves that double the cell, at q = (1/2, 1/2, 1/2), is 39 cm⁻¹, with 61% of its kinetic energy on Te and 39% on S. Under 40 cm⁻¹ the fit can be off by tens of cm⁻¹, and can hide a weak instability.", "A separate calculation of its harmonic spectrum, by frozen waves, found no imaginary mode at its own wavevectors."]}, "run_times": {"this_property": ["Drawing of randomly displaced supercells: 2 s on 4 vCPUs (AMD EPYC).", "r²SCAN+rVV10 single point, 102 runs: from 7 s (30 atoms, 2×2×2 k-mesh) to 20 s (27 atoms, 16 k-points) on 16 vCPUs, summing to 17 min.", "r²SCAN+rVV10 single point, 154 runs: from 8 s (18 atoms, 16 k-points) to 23 s (24 atoms, 12 k-points) on 4 vCPUs (AMD EPYC), summing to 33 min.", "r²SCAN DFPT permittivity and Born charges with their ground state (3 atoms, 200 k-points, 900-point k-mesh for the density and further k-points of its own for the field's response): 61 s on 4 vCPUs (AMD EPYC).", "phono3py and FourPhonon, phonon Boltzmann transport with three-phonon scattering and randomly sampled four-phonon processes, after a fit of force constants to given forces (3 atoms, 5,130 three-phonon q-points): 9.4 min on 16 vCPUs (AMD EPYC).", "Together these used 9.4 vCPU-hours."]}}